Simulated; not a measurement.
{"formula": "La8Ir4Au", "space_group": "R-3m", "property": "optical response and colour of a metal", "method": {"name": "r²SCAN", "program": "dft", "known_error": "In our tests on 21 metals, its reflectance near 633 nm missed the measured one by 4 percentage points in the median, but by 19 to 28 in copper, TiN and AuAl₂, and in an earlier test by 38 in VN."}, "notes": ["The spectrum is that of independent particles, without local fields or spin–orbit coupling. The free electrons' damping isn't calculated, but taken as 0.1 eV. The transitions between bands are smeared by 0.1 eV, and their lifetimes, which would smooth peaks and dips, are left out.", "A reflectance is a flat surface's at normal incidence, and the colour is that of its mirror reflection in daylight. They and ε are means over polarisations. The film is free-standing and has that mean ε, and the sunlight is AM1.5G. The sphere is far smaller than the wavelength, and a value for a range is a mean over photon energy. The dip is the lowest clear local minimum from 390 to 750 nm, and its place is only rough.", "r²SCAN misplaces the f levels of La, so the transitions from or to them are unreliable.", "The lowest plasmon is taken as the first energy at which ε₁ rises through zero with an ε₂ under 2, or under 5 if that zero is sharp. The strongest peak of energy loss can lie far higher. Over 8 eV ε₁ often grazes zero, so the plasmon can be many eV wide, and another zero could have counted. Its energy hasn't been tested against measurement."], "values": {"unscreened_plasma_energy_of_free_electrons_eV": 2.47, "least_unscreened_plasma_energy_over_polarisations_eV": 2.12, "polarisation_of_plasmon_and_onset": "across c", "lowest_plasmon_eV": 11.22, "interband_onset_eV": null, "reflectance_percent": {"450 nm": 35, "550 nm": 37, "633 nm": 52, "650 nm": 53}, "permittivity_at_633_nm": {"ε1": -3.4, "ε2": 11}, "dip_in_reflectance": {"wavelength_nm": 520, "reflectance_percent": 34}, "interband_ε2": {"0.5 eV": 59, "0.75 eV": 35, "1 eV": 27, "1.25 eV": 26, "1.5 eV": 20, "2 eV": 11, "3 eV": 10, "5 eV": 7.1}, "plasmonic_quality_−ε1/ε2_at_633_nm": 0.3, "colour_CIELAB": {"L*": 69, "a*": 11, "b*": 6, "C*": 12}, "sunlight_absorbed_by_an_opaque_piece_percent": 48, "daylight_through_a_10_nm_film_percent": 45, "width_of_hyperbolic_range_eV": 0.0, "absorption_of_a_small_sphere_in_water_um2_per_um3": {"400 to 700 nm": 20, "700 to 1350 nm": 6.9}, "mean_interband_ε2_from_800_to_2500_nm": 31}, "structure": {"cell": {"a": 8.502, "c": 20.875}, "sites": [["La", "6c", 0, 0, 0.2616], ["La", "18h", 0.1655, 0.8345, 0.5943], ["Ir", "3a", 0, 0, 0], ["Ir", "9e", 0.5, 0, 0], ["Au", "3b", 0, 0, 0.5]], "relaxed_in": "r²SCAN", "starting_structure": "a calculated one from the Alexandria database"}, "ground_state": {"method": "r²SCAN", "program": "dft", "energy_above_hull_meV_per_atom": 24, "magnetic_order": "none"}, "notes_on_the_results": {"notes": ["The free electrons' plasma energy is 2.47 eV (2.6 across c and 2.1 along c). The plasmon is given for light polarised across c, where the crystal conducts best. That polarisation's ε₁ first rises through zero at 2.19 eV, but with an ε₂ of 8.9 that is too damped to count as a plasmon. The lowest zero that is sharp, or has little loss, is the plasmon at 11.22 eV.", "Up to 8 eV, the mean ε₂ of the transitions between bands has a local peak of 14 at 3.5 eV. For light polarised across c, the ε₂ of the transitions between bands is already over 1 at 0.3 eV, the lowest energy that is looked at, so no onset is given. A clear window, in which it stays under 1 just above the plasmon, is looked for only where the plasmon lies under 5 eV.", "Between 0.5 and 5 eV, a small sphere of it in water absorbs with its most prominent peak at 2.20 eV, where its cross-section for each volume is 26 μm² per μm³ and ε is −1.4 + 6.8i for the polarisation that absorbs most. By 5 eV that cross-section has risen further, to 75. The sphere's plasmon needs ε₁ near −3.5 and a small ε₂.", "From 1.06 eV to 1.21 eV, ε₁ is negative for one polarisation and positive for another, and that is the widest of several such stretches. But to count as hyperbolic it has to be larger in size than ε₂ in both, and no such range is 0.05 eV wide. Within that stretch it comes nearest at 1.12 eV, where ε is −1.7 + 29i across c and 1.4 + 23i along c."]}, "run_times": {"this_property": ["r²SCAN single point with independent-particle optics (13 atoms, 5×5×5 k-mesh, 320 bands, k·p interpolation between the k-points): 4.2 min on 4 vCPUs (AMD EPYC)."]}}